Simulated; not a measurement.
{"material": "amorphous Hf₅₅Zr₄₅ oxide", "family": "amorphous high-κ oxides", "design": {"base": "Hf", "second": "Zr", "second_percent": 45, "third": null, "third_percent": 0, "fourth": null, "fourth_percent": 0, "nitrogen": 0}, "nominal_atomic_percent": {"Hf": 18.33, "O": 66.67, "Zr": 15.0}, "method": "One cell of this glass, which learned potentials quenched from the melt and DFT then relaxed. One cell's values scatter about the glass's. Springs kept the hot anions from pairing. So fast a quench leaves more disorder than a real glass has, and the composition may really crystallise or unmix. VASP then calculated the cells in r²SCAN+rVV10 at one k-point, without spin. A cell counts as relaxed if no force is over 0.15 eV/Å. A learned potential proposes how the ions follow a strain or a field, and directions in which it slides are pinned. That can leave one cell's modulus a fifth too high. The moduli are Voigt's averages, an upper bound. Neighbours are counted within 1.32 times the cation's usual distance to its three nearest anions, and their means are over the cations. The mean bond length averages each kind of bond's median. The formation energy is from the elements' crystals and molecules, whose runs had their own cutoff and k-meshes, with no correction. The electrons' responses are plain r²SCAN's. The spectrum is of independent electrons on a finer mesh, with the empty bands raised by HSE06's shift. Tauc's line is fitted where α is 30,000 to 200,000 per cm, and no gap is given where it ends well below the cells' lowest transitions. The index is at 633 nm, from ε∞ in a finite field, with that spectrum's dispersion.", "check_against_measurements": {"summary": "Against measurements on dense films and bulk glasses of oxides and oxynitrides, this method's mean error, and its root-mean-square error in a change, were: density 1% low and 5% (45 cases); Young's modulus 18% low and 21% (29 cases); index 1% high and 3% (34 cases); dielectric constant κ 3% low and 37% (76 cases); Tauc gap 13% low and 23% (31 cases, and 1 with no value). Over amorphous materials of all sorts, they were 1% high and 2% for 50 bond lengths, and 1% high and 13% for 53 coordination numbers. No formation energy or thermal conductivity was compared.", "properties": {"density": {"bar": "met", "least_change_taken_as_resolved": "12%"}, "Young's modulus": {"bar": "missed, with an error in a change of 21% (23% among films), against a bar of 11% and 64% for predicting no change", "least_change_taken_as_resolved": "26%"}, "refractive index": {"bar": "missed, with an error in a change of 4.1% among films, against a bar of 3.5% and 19% for predicting no change", "least_change_taken_as_resolved": "7%"}, "dielectric constant κ": {"bar": "missed, with an error in a change of 37% (45% among films), against a bar of 15% and 90% for predicting no change", "least_change_taken_as_resolved": "57%"}, "Tauc gap": {"bar": "missed, with an error in a change of 23%, against a bar of 9% and 39% for predicting no change", "least_change_taken_as_resolved": "26%"}, "mean bond length": {"bar": "missed, with an error in a change of 2.7% among films, against a bar of 2% and 22% for predicting no change", "least_change_taken_as_resolved": "4%"}, "mean coordination number": {"bar": "missed, with an error in a change of 13% (15% among films), against a bar of 10% and 69% for predicting no change", "least_change_taken_as_resolved": "17%"}}}, "known_limit": "In the comparison with measurements, five of nine films with much La or Zr had a calculated κ of 1.6 to 1.8 times the measured one, though two of LaLuO₃ had a third too little. So a rise in κ that comes from adding either may not be real.", "atoms_in_the_cell": {"Hf": 19, "O": 68, "Zr": 15}, "density_g_per_cm3": 7.72, "youngs_modulus_gpa": 143.315, "mean_coordination": 6.559, "mean_bond_length_angstrom": 2.114, "formation_energy_ev_per_atom": -3.691, "static_dielectric_constant": 22.278, "refractive_index": 2.145, "tauc_gap_ev": 5.16, "bulk_modulus_gpa": 127.76, "shear_modulus_gpa": 54.574, "electronic_dielectric_constant": 4.453, "hse06_gap_between_levels_at_gamma_ev": 4.615, "failures": [], "structure_from_the_learned_potential": {"cubic_cell_side_angstrom": 10.824, "positions_angstrom": {"Hf": [[0.563, 0.937, 9.142], [9.652, 0.745, 5.808], [3.984, 3.77, 4.707], [10.668, 9.293, 3.443], [8.827, 9.83, 0.729], [2.185, 10.678, 1.534], [3.374, 6.147, 7.498], [6.091, 6.905, 9.526], [3.274, 9.649, 9.555], [7.533, 1.688, 3.232], [2.801, 6.765, 10.734], [10.236, 1.77, 1.278], [6.437, 2.424, 6.354], [5.508, 1.147, 0.175], [4.142, 3.842, 9.735], [10.217, 6.772, 5.491], [5.333, 8.689, 1.4], [8.622, 6.482, 2.395], [8.676, 4.961, 7.84]], "O": [[4.543, 8.193, 10.281], [6.435, 0.092, 3.812], [5.418, 4.716, 0.354], [4.507, 6.155, 4.248], [2.43, 4.499, 8.57], [2.966, 7.495, 6.044], [5.361, 6.537, 7.379], [7.206, 4.815, 2.396], [4.241, 5.905, 9.435], [0.76, 6.386, 10.393], [1.772, 1.872, 7.791], [10.761, 10.449, 1.625], [0.421, 3.876, 1.754], [9.373, 8.613, 10.017], [9.76, 0.54, 10.314], [4.701, 9.117, 3.272], [2.073, 0.291, 10.359], [0.3, 10.165, 5.447], [0.68, 2.549, 10.416], [7.856, 3.287, 7.622], [0.11, 2.373, 5.493], [6.901, 7.06, 3.537], [0.046, 7.531, 7.28], [7.179, 0.088, 10.377], [7.539, 5.467, 9.364], [5.28, 0.491, 6.268], [4.632, 0.394, 9.17], [0.942, 7.746, 4.59], [8.238, 6.152, 6.264], [9.114, 10.652, 3.897], [9.122, 5.413, 0.745], [6.472, 2.343, 1.607], [1.256, 1.566, 2.128], [3.799, 2.378, 0.207], [4.275, 4.006, 2.689], [2.761, 4.694, 6.142], [6.154, 8.516, 5.648], [8.487, 0.825, 1.653], [4.692, 2.918, 7.915], [5.79, 4.382, 5.767], [6.785, 8.498, 8.667], [9.586, 8.225, 1.936], [9.397, 2.674, 3.003], [3.179, 10.015, 7.56], [3.826, 7.104, 1.768], [9.86, 5.61, 3.661], [7.09, 0.933, 7.73], [1.854, 9.128, 2.756], [8.202, 9.987, 6.16], [2.04, 3.797, 3.749], [8.066, 1.993, 5.258], [3.005, 9.812, 5.011], [4.264, 10.308, 0.75], [3.352, 1.976, 5.485], [7.166, 9.311, 1.902], [10.786, 4.875, 5.88], [0.831, 9.825, 8.411], [5.601, 2.34, 4.374], [3.541, 1.082, 2.63], [10.494, 4.442, 8.505], [9.168, 8.074, 4.376], [9.797, 1.206, 7.82], [6.419, 2.658, 9.908], [2.608, 4.734, 0.411], [1.91, 8.656, 0.039], [6.463, 7.027, 0.778], [9.029, 3.034, 10.641], [2.478, 7.604, 8.655]], "Zr": [[5.351, 5.654, 2.287], [7.349, 4.036, 0.492], [6.575, 9.849, 7.239], [2.539, 3.172, 1.801], [1.653, 9.063, 6.536], [3.708, 1.209, 7.414], [4.42, 0.403, 4.273], [8.175, 1.55, 9.258], [0.003, 4.514, 10.692], [0.253, 8.086, 9.335], [0.013, 3.763, 3.959], [6.216, 6.387, 5.536], [3.145, 8.005, 4.008], [7.428, 9.185, 4.15], [1.184, 3.724, 7.095]]}}, "structure_relaxed_by_dft": {"cubic_cell_side_angstrom": 10.795, "positions_angstrom": {"Hf": [[0.565, 0.926, 9.122], [9.616, 0.749, 5.786], [3.962, 3.769, 4.689], [10.635, 9.28, 3.435], [8.792, 9.812, 0.723], [2.166, 10.618, 1.5], [3.36, 6.125, 7.491], [6.077, 6.871, 9.498], [3.28, 9.603, 9.517], [7.503, 1.717, 3.22], [2.792, 6.738, 10.721], [10.204, 1.768, 1.285], [6.411, 2.433, 6.347], [5.492, 1.133, 0.176], [4.167, 3.817, 9.694], [10.165, 6.755, 5.456], [5.324, 8.656, 1.397], [8.581, 6.481, 2.365], [8.683, 4.954, 7.806]], "O": [[4.55, 8.152, 10.256], [6.413, 0.113, 3.772], [5.401, 4.711, 0.359], [4.487, 6.111, 4.243], [2.429, 4.478, 8.559], [2.964, 7.47, 6.034], [5.34, 6.521, 7.379], [7.196, 4.786, 2.397], [4.226, 5.876, 9.419], [0.761, 6.386, 10.387], [1.766, 1.862, 7.775], [10.731, 10.415, 1.616], [0.412, 3.842, 1.769], [9.346, 8.612, 9.973], [9.736, 0.544, 10.293], [4.708, 9.086, 3.27], [2.094, 0.295, 10.308], [0.304, 10.154, 5.419], [0.7, 2.527, 10.412], [7.855, 3.281, 7.606], [0.109, 2.367, 5.481], [6.874, 7.045, 3.537], [0.034, 7.495, 7.26], [7.161, 0.088, 10.343], [7.532, 5.439, 9.333], [5.268, 0.501, 6.229], [4.649, 0.359, 9.121], [0.937, 7.737, 4.598], [8.207, 6.153, 6.248], [9.089, 10.642, 3.885], [9.113, 5.402, 0.743], [6.44, 2.333, 1.583], [1.255, 1.535, 2.131], [3.786, 2.36, 0.175], [4.26, 3.98, 2.672], [2.736, 4.687, 6.126], [6.113, 8.501, 5.652], [8.451, 0.823, 1.655], [4.683, 2.903, 7.868], [5.775, 4.38, 5.768], [6.769, 8.466, 8.65], [9.551, 8.213, 1.925], [9.358, 2.681, 2.997], [3.189, 9.969, 7.523], [3.822, 7.079, 1.77], [9.842, 5.619, 3.637], [7.062, 0.939, 7.712], [1.852, 9.095, 2.756], [8.162, 9.969, 6.142], [2.034, 3.778, 3.739], [8.038, 1.989, 5.246], [2.993, 9.791, 4.994], [4.254, 10.268, 0.745], [3.328, 1.965, 5.458], [7.141, 9.295, 1.897], [10.695, 4.851, 5.894], [0.851, 9.797, 8.385], [5.576, 2.353, 4.368], [3.55, 1.086, 2.584], [10.479, 4.419, 8.51], [9.136, 8.073, 4.359], [9.772, 1.207, 7.8], [6.375, 2.669, 9.87], [2.584, 4.719, 0.421], [1.923, 8.653, 0.062], [6.487, 6.992, 0.79], [9.013, 3.015, 10.615], [2.475, 7.584, 8.654]], "Zr": [[5.34, 5.625, 2.291], [7.339, 4.038, 0.474], [6.532, 9.831, 7.242], [2.539, 3.134, 1.785], [1.646, 9.035, 6.498], [3.687, 1.188, 7.379], [4.399, 0.404, 4.243], [8.159, 1.556, 9.226], [0.038, 4.5, 10.677], [0.249, 8.057, 9.291], [0.005, 3.76, 3.946], [6.2, 6.381, 5.527], [3.137, 7.975, 4.001], [7.391, 9.184, 4.15], [1.169, 3.712, 7.084]]}}, "run_times": ["melt and quench on the learned potential PET-MAD-S 1.6, 6 runs (99 to 102 atoms): 3,356 to 3,917 s each on 4 vCPUs (Intel Xeon).", "r²SCAN+rVV10 relaxation in VASP, 6 runs (99 to 102 atoms): 248 to 521 s each on 16 vCPUs (AMD EPYC, Intel Xeon).", "r²SCAN response to a field in VASP, 4 runs (99 to 102 atoms): 916 to 1,158 s each on 16 vCPUs (Intel Xeon).", "r²SCAN+rVV10 force constants in VASP, 4 runs (99 to 102 atoms): 535 to 755 s each on 16 vCPUs (AMD EPYC, Intel Xeon).", "r²SCAN+rVV10 elastic constants in VASP, 5 runs (99 to 102 atoms): 975 to 1,605 s each on 16 vCPUs (AMD EPYC, Intel Xeon).", "HSE06 levels in VASP, 4 runs (99 to 102 atoms): 173 to 360 s each on 16 vCPUs (AMD EPYC, Intel Xeon).", "r²SCAN optical spectrum in VASP, 4 runs (99 to 102 atoms): 589 to 939 s each on 16 vCPUs (AMD EPYC, Intel Xeon).", "r²SCAN+rVV10 elastic constants in VASP, with no result: 1,509 s on 16 vCPUs (AMD EPYC)."]}